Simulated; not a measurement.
{"formula": "V12AlSn2Sb", "space_group": "Pmmm", "property": "Bader charges", "method": {"name": "r²SCAN, with Bader's analysis of the density", "program": "our DFT code", "known_error": "In our tests on over 100 crystals, our DFT code's and VASP's mean charges of an element differed by 0.01 e in the median, and by about 0.3 e at most, in perchlorates, where our DFT code's match a calculation with all the electrons."}, "notes": ["Sites are numbered by element in the order of the structure's list, and are given only where an element's atoms differ by 0.05 e or more.", "A Bader charge is not an oxidation state: in a salt it's usually smaller, and in an alloy it also counts how the atoms share the space.", "Our own script averages the atoms' charges, and gives any maximum of the density on a bond between two like atoms of a non-metal or metalloid to those atoms.", "Electrons between the atoms, as in an electride, count as an atom's unless the density has a maximum there.", "The values leave out spin–orbit coupling."], "caution": "The crystal's structure or ground state is in some doubt; see the notes after the results.", "structure": {"cell": {"a": 4.906, "b": 4.934, "c": 9.764}, "sites": [["V", "2i", 0.2676, 0, 0], ["V", "2j", 0.2528, 0, 0.5], ["V", "2r", 0, 0.5, 0.1205], ["V", "2r", 0, 0.5, 0.3727], ["V", "4v", 0.5, 0.2556, 0.243], ["Al", "1f", 0.5, 0.5, 0], ["Sn", "2q", 0, 0, 0.2491], ["Sb", "1h", 0.5, 0.5, 0.5]], "relaxed_in": "r²SCAN", "starting_structure": "a calculated one, made by putting other elements into a structure from the Materials Project or the Crystallography Open Database and relaxing it with the learned potential PET-OMat"}, "values": {"mean_charges_e": {"V": 0.34, "Al": -0.17, "Sn": -1.26, "Sb": -1.37}, "charges_of_unlike_sites_e": {"V1": 0.23, "V2": 0.43, "V3": 0.26, "V4": 0.44, "V5": 0.33}, "mean_basin_volumes_Å3": {"V": 12.9, "Al": 14.2, "Sn": 22.0, "Sb": 23.0}}, "ground_state": {"method": "r²SCAN", "program": "our DFT code", "energy_above_hull_meV_per_atom": 49, "magnetic_order": "antiferromagnetic"}, "notes_on_the_results": {"notes": ["The remaining notes are on the crystal's structure and ground state.", "DFT often gives a metal weak moments that the real one lacks, so this one's may not be real.", "In its magnetic order, a distortion strains the crystal by up to 0.4% and shifts atoms by up to 0.05 Å, which is averaged out in the structure that is given."]}, "run_times": {"this_property": ["Our DFT code, r²SCAN single point with Bader charges (16 atoms, 392 k-points, spin-polarised): 4.3 min on 16 vCPUs (AMD EPYC)."]}}